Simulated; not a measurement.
{"formula": "Pd2CrO6", "space_group": "P-1", "property": "band gap", "method": {"name": "HSE06, without phonons or spin–orbit coupling", "program": "dft", "known_error": "In our tests on 44 magnetic insulators of 3d metals, HSE06 missed the measured gap, mostly an edge of absorption, by 0.7 eV on average, and was usually too wide."}, "notes": ["The least direct gap is taken within one spin.", "HSE06's band edges were sought on its k-mesh, at points where the ground state's bands lie at or near their edges, and where its own levels pointed to a narrower gap. So a place that symmetry doesn't fix is usually taken from those bands, and is only rough.", "HSE06 can hold up moments and open a false gap in a compound that is really a metal, as many with one d electron or a mixed valence are.", "Coordinates of k are in the reciprocal axes of the conventional cell.", "The remaining notes are on the crystal's structure and ground state.", "The crystal's structure is within 0.1 Å of space group C2/m.", "r²SCAN+rVV10 can choose the wrong magnetic order, or give one to a crystal that really has none."], "caution": "The crystal's structure or ground state is in some doubt; see the notes after the results.", "structure": {"cell": {"a": 2.981, "b": 5.527, "c": 6.3, "alpha": 95.58, "beta": 103.65, "gamma": 90.69}, "sites": [["Pd", "2i", 0.3386, 0.669, 0.6703], ["Cr", "1a", 0, 0, 0], ["O", "2i", 0.1475, 0.0892, 0.3124], ["O", "2i", 0.1744, 0.5736, 0.3447], ["O", "2i", 0.5022, 0.778, 0.9926]], "relaxed_in": "r²SCAN+rVV10", "starting_structure": "a calculated one from the Alexandria database"}, "values": {"band_gap_eV": 1.53, "gap_type": "indirect", "valence_top_at": "zone-boundary point k = (0, 0, 0.5)", "conduction_bottom_at": "zone-boundary point k = (0.5, 0.5, −0.5)", "least_direct_gap_eV": 2.19, "least_direct_gap_at": "near k = (0.32, −0.35, 0)"}, "ground_state": {"method": "r²SCAN+rVV10", "program": "dft", "energy_above_hull_meV_per_atom": 127, "band_gap_eV": 0.17, "magnetic_order": "ferromagnetic", "kind_of_order_is_decided_in_this_method": false}, "notes_on_the_results": {"notes": ["Both edges belong to the majority spin.", "The remaining notes are on the crystal's structure and ground state.", "The magnetic order is undecided, since the lowest states are too close to rank with confidence.", "The gap depends on the order: in r²SCAN+rVV10 and on the same k-points, another state, with opposed spins and no net moment, has a gap that is 0.10 eV wider."]}, "run_times": {"this_property": ["HSE06 single point with band energies (9 atoms, 72 k-points, bands at 12 k-points, spin-polarised): 47 s on 16 vCPUs (AMD EPYC)."]}}